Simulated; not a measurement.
{"formula": "KAg4F7", "space_group": "Cm", "property": "refractive index and optical absorption", "method": {"name": "r²SCAN by independent particles, moved to HSE06's gap, without excitons, local fields, phonons or spin–orbit coupling", "program": "dft", "known_error": "We have no test on magnets, and in our tests on 54 other crystals with direct gaps over 1.2 eV, it missed the refractive index measured below the gap by 3% on average."}, "notes": ["The onsets share the error of HSE06's gap. We have no test on such magnets, and in our tests on 44 magnetic insulators of 3d metals HSE06 missed the measured gap by 0.7 eV on average.", "The remaining notes are on the crystal's structure and ground state.", "r²SCAN can choose the wrong magnetic order, or give one to a crystal that really has none."], "caution": "Some of these results are doubtful; see the notes after them.", "structure": {"cell": {"a": 5.71, "b": 18.566, "c": 3.405, "beta": 100.09}, "sites": [["K", "2a", 0, 0, 0], ["Ag", "4b", 0.0072, 0.3917, 0.2763], ["Ag", "4b", 0.0209, 0.2013, 0.6183], ["F", "2a", 0.6288, 0, 0.3733], ["F", "4b", 0.2268, 0.0878, 0.5852], ["F", "4b", 0.2852, 0.3696, 0.9686], ["F", "4b", 0.3625, 0.213, 0.1543]], "relaxed_in": "r²SCAN", "starting_structure": "a calculated one from the Alexandria database"}, "values": {"refractive_index_at_long_wavelengths": 2.08, "electronic_permittivity": 4.34, "refractive_index_at_589_nm": 3.16, "refractive_index_at_589_nm_by_polarisation": {"at 39° from c": 1.92, "at 29° from a": 3.34, "along b": 3.89}, "birefringence_at_long_wavelengths": 0.541, "birefringence_at_589_nm": 1.97, "abbe_number": null, "onset_of_direct_absorption_at_1_per_μm_eV": 2.09, "onset_above_band_gap_eV": 0.0, "onset_of_direct_absorption_at_10_per_μm_eV": 2.21, "direct_absorption_at_589_nm_per_μm": 1.5, "efficiency_of_an_ideal_solar_cell_0.5_μm_thick_by_direct_absorption_percent": 20.5}, "ground_state": {"method": "r²SCAN", "program": "dft", "energy_above_hull_meV_per_atom": 6, "magnetic_order": "antiferromagnetic"}, "notes_on_the_results": {"notes": ["Every transition is moved up by 1.36 eV, which makes the least direct gap 2.09 eV, as in HSE06. That is also its band gap.", "The transition across r²SCAN's least direct gap is weak: its Kane energy 2|p|²/m is 0.06 eV, as a mean over polarisations. No transition at that point up to 3.0 eV higher has a mean Kane energy of 1 eV.", "Some polarisation reaches 1 per μm at 2.09 eV, and at 2.21 eV all of them do, a spread of 0.12 eV. The first polarisation lies along b and the last at 41° from c, 90° apart.", "Up to 9 eV, the mean ε₂, smoothed by 0.1 eV, has peaks of 9.5 at 2.3 eV, 0.66 at 4.2 eV, 1.8 at 5.4 eV and 2.0 at 5.9 eV.", "Light of 589 nm lies above the direct gap, so the index there is the real part of a complex one, which we haven't tested and which can change fast with the wavelength. The mean index doesn't rise from 656 nm to 486, where it is 2.59 and 2.01, so it has no Abbe number.", "Sunlight (AM1.5G) offers 12.6 mA/cm² above the band gap of 2.09 eV, of which a film 500 nm thick on a mirror, with no reflection at its front, absorbs 12.4. With only the radiative loss of a perfect absorber with that gap, a film's efficiency would be 20.5%. That is as uncertain as the absorption near the edge.", "The shift exceeds the gap that it corrects, so the strength of the absorption near the edge is uncertain. Where that absorption is strong, the index is uncertain too, even at long wavelengths. In a magnet one shift for all transitions is crude, and those within an ion's own shell, which colour many such crystals, are missing.", "The remaining notes are on the crystal's structure and ground state.", "The crystal's relaxation began in space group P1 with 12 atoms in the primitive cell, and ended within 0.03 Å of the higher symmetry of space group Cm.", "Without a U, the gap in r²SCAN of a compound with moments on an open d shell can be several times too narrow."]}, "run_times": {"this_property": ["HSE06 single point with band energies (24 atoms, 24 k-points, bands at 6 k-points, spin-polarised): 2.6 min on 16 vCPUs (Intel Xeon).", "r²SCAN single point with independent-particle optics (24 atoms, 140 k-points, 209 bands, k·p interpolation between the k-points, spin-polarised): 6.4 min on 16 vCPUs (Intel Xeon).", "r²SCAN single point with independent-particle optics (24 atoms, 140 k-points, 1 k-point for the optics, 32 empty bands, spin-polarised): 1.9 min on 16 vCPUs (Intel Xeon).", "Together these used 2.9 vCPU-hours."]}}